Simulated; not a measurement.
{"formula": "LaPS4", "space_group": "I4_1/acd", "property": "electric field gradients and quadrupole couplings", "method": {"name": "r²SCAN+rVV10", "program": "dft", "known_error": "In our tests on 74 crystals, 83 quadrupole couplings of various elements lay typically 10% from the measured ones, and within 25% four times in five, though small ones can be far off."}, "notes": ["The gradients are for atoms at rest. Vzz is the tensor's principal value of largest size. A coupling is the size of eQVzz/h, for the isotope's tabulated quadrupole moment Q (Stone, IAEA, INDC(NDS)-0833, 2021). A site's number counts its element's sites in the structure's order.", "The remaining notes are on the crystal's structure and ground state.", "The gap in r²SCAN+rVV10 is typically 20 to 30% too narrow, by our tests."], "caution": "The crystal's structure or ground state is in some doubt; see the notes after the results.", "values": {"sites": {"La1": {"Vzz_1e21_V_per_m2": 1.91, "asymmetry": 0.0, "Vzz_axis": "along c", "isotope": "139La", "quadrupole_coupling_size_MHz": 9.53, "highest_NQR_line_MHz": 2.04}, "La2": {"Vzz_1e21_V_per_m2": 4.18, "asymmetry": 0.62, "Vzz_axis": "at right angles to c", "isotope": "139La", "quadrupole_coupling_size_MHz": 20.8, "highest_NQR_line_MHz": 4.28}, "P": {"Vzz_1e21_V_per_m2": -0.2, "asymmetry": 0.67}, "S1": {"Vzz_1e21_V_per_m2": 16.5, "asymmetry": 0.23, "isotope": "33S", "quadrupole_coupling_size_MHz": 27.7, "highest_NQR_line_MHz": 14.0}, "S2": {"Vzz_1e21_V_per_m2": 17.2, "asymmetry": 0.1, "isotope": "33S", "quadrupole_coupling_size_MHz": 28.9, "highest_NQR_line_MHz": 14.5}}}, "structure": {"origin_choice": 2, "cell": {"a": 11.003, "c": 19.516}, "sites": [["La", "8a", 0, 0.25, 0.375], ["La", "8b", 0, 0.25, 0.125], ["P", "16e", 0.0363, 0, 0.25], ["S", "32g", 0.0703, 0.0017, 0.8356], ["S", "32g", 0.095, 0.112, 0.0018]], "relaxed_in": "r²SCAN+rVV10", "starting_structure": "a calculated one from the Materials Project"}, "ground_state": {"method": "r²SCAN+rVV10", "program": "dft", "energy_above_hull_meV_per_atom": 0, "magnetic_order": "none"}, "notes_on_the_results": {"notes": ["The remaining notes are on the crystal's structure and ground state.", "Learned potentials relaxed some other structures of this formula and put them higher, and DFT didn't calculate them, so one may still be lower."]}, "run_times": {"this_property": ["r²SCAN+rVV10 single point with electric field gradients (48 atoms, 32 k-points): 23 s on 16 vCPUs (AMD EPYC)."]}}